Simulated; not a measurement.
{"formula": "SrRhPdAs2", "space_group": "I-4m2", "property": "relaxed structure and formation energy", "method": {"name": "r²SCAN", "program": "dft", "known_error": "On compounds other than oxides and halides in our tests, it missed measured formation enthalpies by 0.06 eV per atom and volumes by 1.6% on average. Its competing phases and elements may have used any of our builds. Put on one zero, their energies agreed within 0.13 meV per atom in nine of ten, but about one magnetic run in fifty ended in another state."}, "notes": ["A learned potential took the relaxation's first steps, and DFT finished it. No distortion of lower symmetry was looked for, except any that an order of spins or orbitals brings, so the crystal may be unstable against one.", "The hull is built from a list of measured and predicted phases of these elements, in the same method. Most of those were relaxed by a learned potential and then loosely by DFT, which in a few left the potential's cell as it was.", "In our tests the cohesive energies of 22 transition metals missed by 0.4 eV per atom on average, and a compound carries its elements' errors in proportion.", "The states at the Fermi level are averaged over about 0.1 eV.", "Our list of phases has no other structure of this formula, so none was compared."], "values": {"formation_energy_eV_per_atom": -0.802, "energy_above_hull_meV_per_atom": 76, "cohesive_energy_eV_per_atom": 4.22, "band_gap_eV": 0.0, "states_at_fermi_level_per_eV_per_atom": 0.68, "unenhanced_sommerfeld_coefficient_mJ_per_K2_per_mol_of_atoms": 1.61, "density_g_per_cm3": 7.52, "volume_Å3_per_atom": 19.74, "magnetic_order": "none", "dimensions_of_bonding": 3, "is_polar": false, "nearest_neighbours_Å": {"Pd–As": 2.5, "Rh–As": 2.5, "Sr–As": 3.36}, "neighbours": {"Sr": "8 As at 3.36 Å [2 more As at 3.88 Å]", "Rh": "4 As at 2.50 Å and 4 Pd at 3.06 Å [RhAs₄ tetrahedron, angles 104 to 120°]", "Pd": "4 As at 2.50 Å and 4 Rh at 3.06 Å [PdAs₄ tetrahedron, angles 104 to 120°]", "As": "2 Rh at 2.50 Å, 2 Pd at 2.50 Å, 1 As at 2.76 Å and 4 Sr at 3.36 Å"}, "shortest_distances_of_other_pairs_Å": {"Sr–Rh": 3.41, "Sr–Pd": 3.41}, "lowest_mixture_of_other_formulas": [{"formula": "Sr3Pd4As4", "space_group": "Pmmm", "share_of_atoms": 0.55, "formation_energy_eV_per_atom": -0.991, "structure_is_from": "OQMD"}, {"formula": "SrRh4As3", "space_group": "P4/mmm", "share_of_atoms": 0.267, "formation_energy_eV_per_atom": -0.758, "structure_is_from": "Alexandria"}, {"formula": "RhAs2", "space_group": "P2_1/c", "share_of_atoms": 0.1, "formation_energy_eV_per_atom": -0.568, "structure_is_from": "the Materials Project"}, {"formula": "SrRh2As2", "space_group": "I4/mmm", "share_of_atoms": 0.083, "formation_energy_eV_per_atom": -0.89, "structure_is_from": "the Materials Project"}], "energy_above_that_mixture_meV_per_atom": 76}, "structure": {"cell": {"a": 4.333, "c": 10.513}, "sites": [["Sr", "2a", 0, 0, 0], ["Rh", "2c", 0, 0.5, 0.25], ["Pd", "2d", 0, 0.5, 0.75], ["As", "4e", 0, 0, 0.3689]], "relaxed_in": "r²SCAN", "before_relaxation": {"source": "a calculated one from the Alexandria database", "space_group": "I-4m2", "cell": {"a": 4.383, "c": 10.501}, "sites": [["Sr", "2a", 0, 0, 0], ["Rh", "2c", 0, 0.5, 0.25], ["Pd", "2d", 0, 0.5, 0.75], ["As", "4e", 0, 0, 0.3693]]}}, "notes_on_the_results": {"notes": ["Through its 8 As, Sr shares faces with 4 Sr, edges with 4 Sr, 4 Rh and 4 Pd, and corners with 8 Rh and 8 Pd. Through its 4 As, Rh shares edges with 4 Sr and 4 Pd, and corners with 8 Sr and 4 Rh (Rh–As–Rh 120°). Through its 4 As, Pd shares edges with 4 Sr and 4 Rh, and corners with 8 Sr and 4 Pd (Pd–As–Pd 120°).", "The formation energy is relative to fcc Sr (ferromagnetic in r²SCAN, unlike the real metal; the moments lower that metal by about 8 meV per Sr atom), fcc Rh, fcc Pd (ferromagnetic in r²SCAN, unlike the real metal; the moments lower that metal by about 10 meV per Pd atom) and black As (not its usual form).", "No lower state came from starting with parallel or opposed spins."]}, "run_times": {"relaxation_and_ground_state": ["The learned potential PET-MAD, first guess at the structure, which DFT may not use (5 atoms): 16 s on 4 vCPUs (AMD EPYC).", "r²SCAN single point, 11 runs: from 7 s (5 atoms, 400 k-points, light settings) to 31 s (10 atoms, 216 k-points, spin-polarised, light settings) on 4 vCPUs (AMD EPYC), summing to 2.5 min.", "r²SCAN single point (10 atoms, 256 k-points, spin-polarised, light settings): 17 s on 16 vCPUs (AMD EPYC).", "r²SCAN relaxation, 2 runs (5 atoms): 15 s (400 k-points, 5 steps) and 19 s (864 k-points, 4 steps) on 4 vCPUs (AMD EPYC).", "r²SCAN single point with band energies (5 atoms, 512 k-points, bands at 199 k-points): 24 s on 4 vCPUs (AMD EPYC).", "Together these used 19 vCPU-minutes."]}}